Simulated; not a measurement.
{"formula": "Ca3Zn2Sn", "space_group": "Cmmm", "property": "orbital make-up of the electronic states", "method": {"name": "r²SCAN, with Löwdin's projections of the states", "program": "our DFT code", "known_error": "In our tests on 61 crystals, our DFT code and VASP agreed within 0.05 eV on a centre and 1 point on a share nine times in ten, but another choice of orbitals often changes a share by 10 to 60% of itself, and typically moves a centre by 0.1 eV, or by 0.3 for an early metal's d and 0.7 for a metal's p."}, "notes": ["Our DFT code projects the states on free atoms' orbitals, made orthogonal by Löwdin's method, and our own script averages over energy, so counts and shares are approximate.", "A shell's centre is the mean energy of the middle 80% of its filled states, over all its element's atoms, and its marks are the means around their 10% and 90% points. Its count includes its share of the bonds, so a formally empty shell has one too.", "In our tests against measurement (in arXiv:1505.05245 and arXiv:2007.11150), r²SCAN put the d states of Zn and Cd 1.6 to 3.2 eV too high.", "Energies are from the Fermi level, and states are counted down to −17 eV. A shell may have gaps between its marks, so its centre is a mean and needn't be a level. Weight in a distant band can pull a mark far out, and the centre too.", "Densities of states are of both spins, and are converged to about 5%, except beside narrow peaks and in dips. Those at the Fermi level are averaged over about 0.1 eV, so beside a steep edge they take in its tail.", "The rest of the states lies in shells that aren't named, such as most elements' outer s, or in no orbital, as between the atoms. Most metals' empty p shells aren't projected on, so their neighbours' counts and shares take in part of that weight.", "The empty d shell of Ca is projected on for the shares, and not for the counts.", "The d shell of Ca is wide enough to take in part of the neighbours' states, so its weight at the Fermi level can be too high.", "These states are calculated without spin–orbit coupling, which would split Sn 5p."], "structure": {"cell": {"a": 5.257, "b": 15.8, "c": 3.721}, "sites": [["Ca", "2a", 0, 0, 0], ["Ca", "4i", 0, 0.3292, 0], ["Zn", "4j", 0, 0.1689, 0.5], ["Sn", "2c", 0.5, 0, 0.5]], "relaxed_in": "r²SCAN", "starting_structure": "a calculated one from the Alexandria database"}, "values": {"filled_shells": {"Zn 3d": {"electrons_per_atom": 10.0, "centre_eV": -7.27, "lower_mark_eV": -7.3, "upper_mark_eV": -7.2}, "Sn 5s": {"electrons_per_atom": 1.8, "centre_eV": -7.16, "lower_mark_eV": -8.2, "upper_mark_eV": -3.9}, "Sn 5p": {"electrons_per_atom": 3.9, "centre_eV": -1.86, "lower_mark_eV": -3.8, "upper_mark_eV": -0.7}}, "states_at_the_fermi_level_per_eV_per_atom": 0.54, "mean_states_per_eV_per_atom_in_ranges_from_the_fermi_level": {"−1.5 to 0 eV": 0.52, "−0.3 to 0 eV": 0.54, "0 to 0.3 eV": 0.53, "0 to 1.5 eV": 0.46}, "shares_at_the_fermi_level_percent": {"Ca 3d": 49, "Sn 5p": 12, "Sn 5s": 1, "the rest": 38}, "states_at_the_fermi_level_per_eV_per_atom_of_its_element": {"Ca 3d": 0.53, "Zn 3d": 0.005, "Sn 5s": 0.029, "Sn 5p": 0.39}}, "ground_state": {"method": "r²SCAN", "program": "our DFT code", "energy_above_hull_meV_per_atom": 138, "magnetic_order": "none"}, "notes_on_the_results": {"notes": ["Within 1.5 eV of the Fermi level the density of states, per eV and atom and averaged over about 0.1 eV, is highest (0.88) at −1.45 eV. It stays above half of that from −1.78 to −1.18 eV, which reaches beyond those 1.5 eV. Within 1.5 eV of the Fermi level it is lowest (0.32) at +0.85 eV."]}, "run_times": {"this_property": ["Our DFT code, r²SCAN single point with density of states, 2 runs (6 atoms, 490 k-points, 3,042-point k-mesh for the density of states): 18 to 21 s each on 16 vCPUs (AMD EPYC).", "Of these, the runs added for the analysis of the shells (methods run: r²SCAN) used 4.8 vCPU-minutes.", "Of these, the runs added for the analysis of the Fermi level (methods run: r²SCAN) used 5.6 vCPU-minutes.", "A calculation may also rest on runs that weren't added for it."]}}